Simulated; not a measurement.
{"formula": "RbCuO2", "space_group": "Cmcm", "property": "lattice thermal conductivity", "of": {"temperature_K": 600}, "method": {"name": "the phonons' Boltzmann equation with three-phonon, four-phonon and isotope scattering, and wave-like tunnelling between branches, on forces from r²SCAN", "program": "The DFT code, phono3py 4.13 and FourPhonon 1.3, with our own scripts for the force constants", "known_error": "In our test of r²SCAN near 300 K on 7 crystals with such strongly damped phonons, it was typically a factor of 1.4 from the measured value, and mostly too low."}, "notes": ["The conductivity is a mean over directions, for the perfect lattice as it is at 0 K, whether or not that survives to this temperature.", "The force constants were fitted to the forces in 140 randomly displaced supercells, with Born charges found by perturbation theory with r²SCAN.", "The strongest bonds set the cubic forces' share, which says little of a loosely held atom.", "The carriers' medians are weighted by the heat that each mode carries, and that of the free path needn't be the product of the other two. These medians follow whichever modes still carry the heat, so more scattering can raise them.", "The carriers' speed along a direction is only its part that way, and the figures that name no direction are of the mean.", "Branches are counted from the lowest at each wavevector.", "The phonons' mesh has 1,430 wavevectors, and a listed mode's share of the heat is that of all its equivalent wavevectors together. The modes nearest Γ also stand for the longer waves that the mesh misses, so their shares, and those of the lowest frequencies, depend on the mesh. The four-phonon rates are sampled at random, so the lifetime and share of a mode that is scattered mostly that way can be far off.", "Tunnelling between branches is in the conductivity, and is left out of the shares of the heat and of the medians.", "Wavevectors q are in the reciprocal axes of the conventional cell.", "The remaining notes are on the crystal's structure and ground state.", "In our tests on oxides and fluorides of Cu or Ag that is beyond divalent, the gap in r²SCAN was typically 45 to 65% narrower than HSE06's, which may itself be too wide."], "caution": "Some of these results are doubtful; see the notes after them.", "values": {"conductivity_W_per_m_K": 2.6, "conductivity_by_axis_W_per_m_K": {"a": 0.7, "b": 1.1, "c": 5.8}, "isotopically_pure_conductivity_W_per_m_K": 2.6, "conductivity_in_100_nm_grains_W_per_m_K": 2.4, "conductivity_by_axis_within_one_100_nm_grain_W_per_m_K": {"a": 0.55, "b": 0.94, "c": 5.6}, "frequency_below_which_heat_is_carried_in_100_nm_grains_cm-1": {"50%": 187, "90%": 356}, "percent_of_heat_by_the_lowest_three_branches_in_100_nm_grains": 27, "lattice_thermal_diffusivity_mm2_per_s": 1.3, "isochoric_heat_capacity_MJ_per_m3_K": 2.0, "heat_carriers": {"median_free_path_nm": 3.2, "median_speed_km_per_s": 3.5, "median_lifetime_ps": 0.71, "percent_of_heat_capacity_that_carries_half_the_heat": 7.4}, "heat_carriers_along_the_best_direction": {"median_speed_km_per_s": 4.1, "median_lifetime_ps": 0.57, "percent_of_heat_capacity_that_carries_half_the_heat": 6.0}, "heat_carriers_along_the_worst_direction": {"median_speed_km_per_s": 1.3, "median_lifetime_ps": 6.2, "percent_of_heat_capacity_that_carries_half_the_heat": 0.35}, "frequency_below_which_heat_is_carried_cm-1": {"50%": 160, "90%": 338}, "percent_of_heat_by_frequency_cm-1": {"0 to 100": 38, "100 to 200": 17, "200 to 300": 26, "300 to 400": 11, "400 to 500": 0, "500 to 600": 3, "600 to 700": 5}, "percent_of_heat_by_branch": {"1": 11, "2": 10, "3": 10, "4": 3, "5": 2, "6": 1, "7 to 24": 63}, "modes_that_carry_the_most_heat": [{"branch": 2, "at": "q = (1/13, 0, 0)", "equivalent_wavevectors": 2, "frequency_cm-1": 8, "speed_km_per_s": 1.6, "lifetime_ps": 160, "percent_of_heat": 1.2}, {"branch": 3, "at": "q = (0, 1/5, 0)", "equivalent_wavevectors": 2, "frequency_cm-1": 24, "speed_km_per_s": 4.2, "lifetime_ps": 20, "percent_of_heat": 1.2}, {"branch": 3, "at": "q = (1/13, 1/5, 0)", "equivalent_wavevectors": 4, "frequency_cm-1": 28, "speed_km_per_s": 3.8, "lifetime_ps": 12, "percent_of_heat": 1.0}, {"branch": 1, "at": "q = (0, 1/5, 0)", "equivalent_wavevectors": 2, "frequency_cm-1": 9, "speed_km_per_s": 1.5, "lifetime_ps": 120, "percent_of_heat": 0.9}, {"branch": 2, "at": "q = (1/13, 1/5, 1/11)", "equivalent_wavevectors": 8, "frequency_cm-1": 27, "speed_km_per_s": 2.9, "lifetime_ps": 11, "percent_of_heat": 0.9}, {"branch": 3, "at": "q = (1/13, 0, 0)", "equivalent_wavevectors": 2, "frequency_cm-1": 15, "speed_km_per_s": 2.8, "lifetime_ps": 35, "percent_of_heat": 0.9}, {"branch": 3, "at": "q = (1/13, 0, 1/11)", "equivalent_wavevectors": 4, "frequency_cm-1": 36, "speed_km_per_s": 5.0, "lifetime_ps": 5.6, "percent_of_heat": 0.8}, {"branch": 3, "at": "q = (0, 0, 1/11)", "equivalent_wavevectors": 2, "frequency_cm-1": 36, "speed_km_per_s": 5.2, "lifetime_ps": 8.3, "percent_of_heat": 0.8}], "heat_capacity_weighted_anharmonic_linewidth_percent_of_frequency": 7.4, "that_linewidth_without_four_phonon_scattering_percent": 4.6, "cubic_forces_at_classical_thermal_displacements_percent_of_harmonic": 23, "four_phonon_percent_of_heat_carrying_phonons_scattering": 29, "tunnelling_percent_of_conductivity": 11}, "structure": {"cell": {"a": 4.84, "b": 11.878, "c": 5.407}, "sites": [["Rb", "4c", 0, 0.1915, 0.25], ["Cu", "4c", 0, 0.498, 0.25], ["O", "8f", 0, 0.3976, -0.0038]], "relaxed_in": "r²SCAN", "starting_structure": "a measured one from the Crystallography Open Database"}, "ground_state": {"method": "r²SCAN", "program": "dft", "energy_above_hull_meV_per_atom": 0, "magnetic_order": "none"}, "notes_on_the_results": {"notes": ["The conductivity would be 54% higher without four-phonon scattering, and 6% lower in the relaxation-time approximation.", "Our own correction for the longest sound waves, which phono3py's mesh samples poorly, gives 4% of the conductivity.", "The grains' walls are taken to scatter every phonon. The conductivity in grains includes 0.28 W/(m K) of tunnelling, which was calculated again with the walls' scattering added to the modes' widths. The values by axis within one grain include tunnelling.", "Tunnelling isn't calculated again for the mean values without four-phonon scattering and with one isotope of each element, but is held at 0.28 W/(m K).", "By the fitted force constants, the lowest optical mode at Γ is 70 cm⁻¹, moving the atoms mostly along a, with 62% of its kinetic energy on Rb and 38% on O; and the lowest mode of the waves that double the cell, at q = (1/2, 1/2, 0), is 37 cm⁻¹, with 43% of its kinetic energy on Cu, 38% on Rb and 19% on O. Under 40 cm⁻¹ the fit can be off by tens of cm⁻¹, and can hide a weak instability. A mode can be low because its atoms are heavy, so these shares needn't show which atom is held most loosely.", "At 600 K its phonons are strongly damped. Heat then also shifts their frequencies, which is left out, and can change the value by a third or more.", "A separate calculation of its harmonic spectrum, by frozen waves, found no imaginary mode at its own wavevectors."]}, "run_times": {"this_property": ["Drawing of randomly displaced supercells: 2 s on 4 vCPUs (AMD EPYC).", "r²SCAN single point, 108 runs: from 15 s (24 atoms, 12 k-points) to 34 s (40 atoms, 2×2×2 k-mesh) on 4 vCPUs (AMD EPYC), summing to 45 min.", "r²SCAN single point, 36 runs: from 9 s (40 atoms, 9 k-points) to 18 s (40 atoms, 18 k-points) on 16 vCPUs (AMD EPYC), summing to 7.0 min.", "r²SCAN DFPT permittivity and Born charges with their ground state (8 atoms, 96 k-points, further k-points of its own for the field's response): 10 s on 16 vCPUs (AMD EPYC).", "phono3py and FourPhonon, phonon Boltzmann transport with three-phonon scattering and randomly sampled four-phonon processes, after a fit of force constants to given forces (8 atoms, 1,430 three-phonon q-points): 6.3 min on 16 vCPUs (AMD EPYC).", "Together these used 6.5 vCPU-hours."]}}